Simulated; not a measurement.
{"step": "Ru(CO)* → Ru* + CO*", "face": "Ru(10-11)", "about": "Part of a network of reactions for the thermal atomic layer deposition of Ru on itself. The slab was cut from the crystal at rev-vdW-DF2's lattice (a = 2.711, c = 4.276 Å), and is 6.5 Å thick, with its lowest 50% of atoms held. In rev-vdW-DF2 its surface energy is 10% above that of the lowest face that was tried, (0001). In rev-vdW-DF2's tests of this slab with Cl, CO and an adatom, a finer k-mesh than the energies' moved an energy of adsorption by up to 0.02 eV (1.0%), a wider cell (where the site was the same) by 0.008 eV (0.4%), and more held layers by 0.09 eV (4.8%), where the percentages are of those energies' mean size.", "method": "Plane-wave PAW DFT in our DFT code. rev-vdW-DF2 made the structures and vibrations, from starts that learned potentials proposed, and r²SCAN+rVV10, optB88-vdW and RPBE are single points on those structures. optB88-vdW is close kin to rev-vdW-DF2, so their agreement shows little, and RPBE has no dispersion, so it binds large fragments too weakly. A star marks what is adsorbed. Each fragment is alone in its cell on a clean face, where a film that grows is crowded and rough. Energies are electronic, with no zero-point energy unless they say so. The slab is Ru56, with its lowest 28 atoms held, in a cell of 0.93 nm² by 22.5 Å, with a dipole correction. Its k-mesh is 2×2 shifted for structures and 3×3 for energies, which are extrapolated from a Gaussian smearing of 0.2 eV. Each energy had a search for lower electronic states. rev-vdW-DF2's also tested for a magnet, and the other methods have spin only where it found one. Wavenumbers are with the slab held still, so by the reduced mass the stretch of a bond to one of its atoms is too low, by up to about half where that atom is much the lighter. Reactants and products are each at their lowest found, and apart, from runs that aren't among those timed here. Atoms count as bonded within 1.22 times the sum of their covalent radii plus 0.1 Å, and hollows of different stacking aren't told apart.", "search": "The learned potential PET-MAD began 18 scans and 40 guesses with the bonds half made, and refined the lowest, which it also tried at 24 other places. Another learned potential climbed from 32 copies of the lowest tops. DFT tried 2 of the lowest paths, and a lower one may exist. Moves between sites and conformers are taken to be faster than the step. One calculator jumped between all these structures, which is the likely cause of any warning on its trajectory's energy.", "known_errors": ["Against 15 barriers of small molecules on Ru, Rh, Ir and NiAl, derived from measurements (three are those of functionals that match molecular beams, one of them RPBE), the mean absolute error was 0.41 eV (46% of the mean size) in rev-vdW-DF2, 0.50 (55%) in r²SCAN+rVV10, 0.35 (39%) in optB88-vdW and 0.16 (18%) in RPBE. On average rev-vdW-DF2 put the 7 from the gas 0.56 eV (77%) too low, the 5 splittings on the surface 0.29 eV (31%) too low and the 3 recombinations 0.28 eV (22%) too high. In rev-vdW-DF2, 29 differences between them of over 0.2 eV (0.87 on average) were 58% off, and 86% had the right sign. So rev-vdW-DF2 missed our pass mark (0.2 eV and 25%, with differences under 50% off and 85% right in sign). RPBE met it. Trends between faces are barely tested. No measured case had a halogen, a precursor or a large ligand, or was on Mo or a silicide.", "In all 26 whole reactions that were checked against tabulated enthalpies (of metal halides, carbonyls and RuO₄), all four methods put the way from the gaseous precursor to the film too far uphill, by a mean 1.6 to 1.9 eV a molecule (47% to 57% of the mean size). Their spread doesn't show this error, and how it's shared among the steps is unknown.", "A random 162 steps were searched again on PET-MAD alone, about three times as hard and from another seed. In rev-vdW-DF2 its top was over 0.1 eV lower (about 14% of a typical barrier) in 24, and that much higher in 11. Only 10 of the lower ones were converged saddles that lead to the products, and those were at most 0.5 eV lower.", "As a test of the program alone, VASP made r²SCAN+rVV10 single points on the same structures for 1099 steps of smaller fragments without spin. Its barriers differed from our DFT code's by a mean 0.004 eV (0.6% of their mean size), and by at most 0.03."], "outcome": "The top is a saddle that was converged on DFT's forces, with a negative curvature along its mode. DFT relaxations from its two sides gave the structures before and after it. Those could stop at 0.05 eV/Å, so either may be a shelf and no true minimum.", "top_above_the_reactants_eV": {"rev-vdW-DF2": 0.18, "r²SCAN+rVV10": 0.2, "optB88-vdW": 0.08, "RPBE": 0.04, "range": "0.16 eV, 128% of their mean size (0.12 eV without RPBE)"}, "reaction_energy_eV": {"rev-vdW-DF2": -0.08, "r²SCAN+rVV10": -0.01, "optB88-vdW": -0.09, "RPBE": -0.09, "range": "0.08 eV, of values near zero (0.08 eV without RPBE)", "signs": "too near zero to tell"}, "rates": {"about": "By transition-state theory, at kT/h over the highest in free energy of the top and the two sides, with no tunnelling, diffusion or count of equivalent paths. Where two fragments meet, a constant is per site, and is to be multiplied by both coverages. The adsorbate's atoms vibrate harmonically on a rigid slab, with imaginary modes and those under 50 cm⁻¹ raised to that, which understates the entropy of what is loosely bound.", "°C": [200, 300, 400], "forward": {"rev-vdW-DF2_zero_point_change_to_the_top_eV": 0.01, "rev-vdW-DF2_prefactor_over_the_top_at_300_°C_per_s": "5.8e+12", "log10_rate_constant_per_s": {"rev-vdW-DF2": [10.7, 11.1, 11.4], "r²SCAN+rVV10": [10.5, 10.9, 11.2], "optB88-vdW": [11.8, 12.0, 12.1], "RPBE": [12.2, 12.3, 12.4], "range": [1.7, 1.4, 1.2], "range_without_RPBE": [1.3, 1.1, 0.9]}}, "backward": {"rev-vdW-DF2_zero_point_change_to_the_top_eV": 0.02, "rev-vdW-DF2_prefactor_over_the_top_at_300_°C_per_s": "4.6e+12", "log10_rate_constant_per_s": {"rev-vdW-DF2": [9.7, 10.2, 10.6], "r²SCAN+rVV10": [10.2, 10.6, 10.9], "optB88-vdW": [10.6, 11.0, 11.2], "RPBE": [11.1, 11.4, 11.6], "range": [1.4, 1.2, 1.0], "range_without_RPBE": [0.9, 0.8, 0.6]}}}, "in_rev-vdW-DF2": {"apart": {"Ru(CO)*": "Ru to 4 Ru; C to 3 Ru", "Ru*": "Ru to 4 Ru", "CO*": "C to 4 Ru"}, "along_the_path": {"before": {"eV_against_the_top_on_the_structures_mesh": -0.18, "parting_Ru1–C2_Å": 2.11, "bonded": "Ru to 4 Ru; C to 3 Ru"}, "top": {"eV_against_the_top_on_the_structures_mesh": 0.0, "parting_Ru1–C2_Å": 2.91, "bonded": "Ru to 4 Ru; C to 1 Ru"}, "after": {"eV_against_the_top_on_the_structures_mesh": -0.13, "parting_Ru1–C2_Å": 3.98, "bonded": "Ru to 4 Ru; C to 1 Ru"}}, "at_the_top": {"bonds_to_the_slab_Å": {"Ru1–Ru(s)": [2.47, 2.48, 2.52, 2.52], "C2–Ru(s)": [1.87]}, "own_bonds_Å": {"C2–O3": 1.18}, "bader_charge_e": -0.31, "bader_charges_e": {"Ru1": 0.05, "C2": 0.79, "O3": -1.14}, "work_function_eV": {"clean": 5.2, "with_it": 5.09}, "d_band_centre_of_the_bonded_atoms_when_clean_eV": -1.38, "largest_move_of_a_slab_atom_Å": 0.14, "wavenumbers_cm-1": "76i 54 94 109 201 323 383 438 1814", "structure_Å": "Ru1 0.00 0.00 1.51; C2 2.89 0.00 1.92; O3 2.40 0.01 3.00; Ru(s) 1.18 -1.37 -0.25; Ru(s) 1.18 1.36 -0.25; Ru(s) -1.43 1.42 0.08; Ru(s) -1.43 -1.43 0.08; Ru(s) 3.46 0.00 0.14"}}, "run_times": ["a search for a fragment's poses with the learned potential PET-MAD (59 atoms): 361 s on 16 vCPUs (AMD EPYC).", "a search for a step's saddles with the learned potential PET-MAD (59 atoms): 518 s on 16 vCPUs (Intel Xeon).", "rev-vdW-DF2 search for a saddle and its ends in our DFT code, with the learned potential PET-MAD choosing the steps (59 atoms): 530 s on 16 vCPUs (AMD EPYC).", "rev-vdW-DF2 relaxation of a slab in our DFT code (56 atoms): 27 s on 16 vCPUs (AMD EPYC).", "rev-vdW-DF2 single point on a slab in our DFT code, with a search for lower electronic states, 3 runs (56 to 59 atoms): 19 to 562 s each on 16 vCPUs (AMD EPYC, Intel Xeon).", "r²SCAN+rVV10 single point on a slab in our DFT code, with a search for lower electronic states, 2 runs (56 to 59 atoms): 134 to 412 s each on 16 vCPUs (AMD EPYC, Intel Xeon).", "optB88-vdW single point on a slab in our DFT code, with a search for lower electronic states, 2 runs (56 to 59 atoms): 45 to 117 s each on 16 vCPUs (AMD EPYC, Intel Xeon).", "RPBE single point on a slab in our DFT code, with a search for lower electronic states, 2 runs (56 to 59 atoms): 40 to 65 s each on 16 vCPUs (Intel Xeon).", "searches for saddles and their ends with a learned potential, and not DFT (59 atoms): 41 s on one shared H100.", "rev-vdW-DF2 force constants of an adsorbate by finite differences in our DFT code (59 atoms): 195 s on 16 vCPUs (AMD EPYC)."]}